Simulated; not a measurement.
{"formula": "IrPt2Sb6", "space_group": "P-31m", "property": "relaxed structure and formation energy", "method": {"name": "r²SCAN", "program": "dft", "known_error": "On compounds other than oxides and halides in our tests, it missed measured formation enthalpies by 0.06 eV per atom and volumes by 1.6% on average. Its competing phases and elements may have used any of our builds. Put on one zero, their energies agreed within 0.13 meV per atom in nine of ten, but about one magnetic run in fifty ended in another state."}, "notes": ["A learned potential took the relaxation's first steps, and DFT finished it. No distortion of lower symmetry was looked for, except any that an order of spins or orbitals brings, so the crystal may be unstable against one.", "The values with spin–orbit coupling rest on a further run, with no atom moved. All the others leave it out.", "The hull is built from a list of measured and predicted phases of these elements, in the same method. Most of those were relaxed by a learned potential and then loosely by DFT, which in a few left the potential's cell as it was.", "In our tests the cohesive energies of 22 transition metals missed by 0.4 eV per atom on average, and a compound carries its elements' errors in proportion.", "The states at the Fermi level are averaged over about 0.1 eV.", "The formation energy is relative to fcc Ir, fcc Pt and rhombohedral Sb.", "Our list of phases has no other structure of this formula, so none was compared."], "values": {"formation_energy_eV_per_atom": -0.391, "energy_above_hull_meV_per_atom": 108, "cohesive_energy_eV_per_atom": 4.14, "band_gap_eV": 0.0, "states_at_fermi_level_per_eV_per_atom": 0.32, "unenhanced_sommerfeld_coefficient_mJ_per_K2_per_mol_of_atoms": 0.77, "density_g_per_cm3": 10.28, "volume_Å3_per_atom": 23.56, "magnetic_order": "none", "formation_energy_with_spin_orbit_eV_per_atom": -0.382, "band_gap_with_spin_orbit_eV": 0.0, "states_at_fermi_level_with_spin_orbit_per_eV_per_atom": 0.31, "dimensions_of_bonding": 3, "is_polar": false, "nearest_neighbours_Å": {"Pt–Sb": 2.65, "Ir–Sb": 2.68}, "neighbours": {"Ir": "6 Sb at 2.68 Å [octahedron, angles 77 to 103°]", "Pt": "6 Sb at 2.65 Å [octahedron, angles 84 to 93°]", "Sb": "2 Pt at 2.65 Å, 1 Ir at 2.68 Å and 1 Sb at 3.08 Å"}, "shortest_distances_of_other_pairs_Å": {"Pt–Pt": 3.95}, "lowest_mixture_of_other_formulas": [{"formula": "PtSb2", "space_group": "Pa-3", "share_of_atoms": 0.667, "formation_energy_eV_per_atom": -0.53, "structure_is_from": "the Materials Project"}, {"formula": "IrSb2", "space_group": "P2_1/c", "share_of_atoms": 0.333, "formation_energy_eV_per_atom": -0.434, "structure_is_from": "the Materials Project"}], "energy_above_that_mixture_meV_per_atom": 108}, "structure": {"cell": {"a": 6.84, "c": 5.234}, "sites": [["Ir", "1a", 0, 0, 0], ["Pt", "2d", "1/3", "2/3", 0.5], ["Sb", "6k", 0.3525, 0, 0.2222]], "relaxed_in": "r²SCAN", "before_relaxation": {"source": "a calculated one from the Alexandria database", "space_group": "P-31m", "cell": {"a": 6.882, "c": 5.283}, "sites": [["Ir", "1a", 0, 0, 0], ["Pt", "2d", "1/3", "2/3", 0.5], ["Sb", "6k", 0.3525, 0, 0.2215]]}}, "notes_on_the_results": {"notes": ["No lower state came from starting with parallel spins."]}, "run_times": {"relaxation_and_ground_state": ["The learned potential PET-MAD, first guess at the structure, which DFT may not use (9 atoms): 14 s on 4 vCPUs (AMD EPYC).", "r²SCAN single point, 5 runs (9 atoms): from 7 s (175 k-points, light settings) to 22 s (640 k-points) on 4 vCPUs, summing to 78 s.", "r²SCAN relaxation (9 atoms, 252 k-points, 6 steps): 9 s on 16 vCPUs (AMD EPYC).", "r²SCAN single point with band energies (9 atoms, 288 k-points, bands at 157 k-points): 8 s on 16 vCPUs (Intel Xeon).", "r²SCAN single point with density of states (9 atoms, 96 k-points, 768-point k-mesh for the density of states): 35 s on 4 vCPUs (Intel Xeon).", "r²SCAN+SOC single point with density of states (9 atoms, 96 k-points, 768-point k-mesh for the density of states): 13 s on 16 vCPUs (AMD EPYC).", "Together these used 16 vCPU-minutes."]}}